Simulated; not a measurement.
{"formula": "RbK3(SeO4)2", "space_group": "P-3m1", "property": "Bader charges", "method": {"name": "r²SCAN, with Bader's analysis of the density", "program": "our DFT code", "known_error": "In our tests on over 100 crystals, our DFT code's and VASP's mean charges of an element differed by 0.01 e in the median, and by about 0.3 e at most, in perchlorates, where our DFT code's match a calculation with all the electrons."}, "notes": ["A Bader charge is not an oxidation state: in a salt it's usually smaller, and in an alloy it also counts how the atoms share the space.", "Our own script averages the atoms' charges, and gives any maximum of the density on a bond between two like atoms of a non-metal or metalloid to those atoms.", "The remaining notes are on the crystal's structure and ground state.", "The gap in r²SCAN is typically 20 to 30% too narrow, by our tests."], "values": {"mean_charges_e": {"Rb": 0.89, "K": 0.89, "Se": 2.95, "O": -1.18}, "mean_basin_volumes_Å3": {"Rb": 25.1, "K": 21.6, "Se": 8.4, "O": 19.0}}, "structure": {"cell": {"a": 6.026, "c": 8.307}, "sites": [["Rb", "1a", 0, 0, 0], ["K", "1b", 0, 0, 0.5], ["K", "2d", "1/3", "2/3", 0.2023], ["Se", "2d", "1/3", "2/3", 0.6982], ["O", "2d", "1/3", "2/3", 0.502], ["O", "6i", 0.1852, 0.8148, 0.7686]], "relaxed_in": "r²SCAN", "starting_structure": "a calculated one, made by putting other elements into a structure from the Materials Project or the Crystallography Open Database and relaxing it with the learned potential PET-OMat"}, "ground_state": {"method": "r²SCAN", "program": "our DFT code", "energy_above_hull_meV_per_atom": 40, "magnetic_order": "none"}, "run_times": {"this_property": ["Our DFT code, r²SCAN single point with Bader charges (14 atoms, 144 k-points): 14 s on 4 vCPUs (Intel Xeon)."]}}